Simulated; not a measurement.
{"formula": "Rb3Sc2Cl9", "space_group": "R-3c", "property": "lattice thermal conductivity", "of": {"temperature_K": 300}, "method": {"name": "the phonons' Boltzmann equation with three-phonon, four-phonon and isotope scattering, and wave-like tunnelling between branches, on forces from r²SCAN+rVV10", "program": "The DFT code, phono3py 4.13 and FourPhonon 1.3, with our own scripts for the force constants", "known_error": "In our test of r²SCAN near 300 K on 7 crystals with such strongly damped phonons, it was typically a factor of 1.4 from the measured value, and mostly too low."}, "notes": ["The crystal is taken as perfectly ordered, and any mixing of its elements on one kind of site, as in a solid solution, would usually lower the conductivity, and greatly if their masses differ widely.", "The conductivity is a mean over directions, for the perfect lattice as it is at 0 K, whether or not that survives to this temperature.", "The force constants were fitted to the forces in 50 randomly displaced supercells, with Born charges found by perturbation theory with r²SCAN.", "The strongest bonds set the cubic forces' share, which says little of a loosely held atom.", "The carriers' medians are weighted by the heat that each mode carries, and that of the free path needn't be the product of the other two. These medians follow whichever modes still carry the heat, so more scattering can raise them.", "Branches are counted from the lowest at each wavevector.", "The phonons' mesh has 225 wavevectors, and a listed mode's share of the heat is that of all its equivalent wavevectors together. The modes nearest Γ also stand for the longer waves that the mesh misses, so their shares, and those of the lowest frequencies, depend on the mesh. The four-phonon rates are sampled at random, so the lifetime and share of a mode that is scattered mostly that way can be far off.", "Tunnelling between branches is in the conductivity, and is left out of the shares of the heat and of the medians.", "An element's sites are numbered in the order in which the structure lists them.", "Wavevectors q are in the reciprocal axes of the conventional cell.", "The remaining notes are on the crystal's structure and ground state.", "The gap of a halide in r²SCAN+rVV10 is typically 25 to 35% too narrow, by our tests."], "caution": "Some of these results are doubtful; see the notes after them.", "values": {"conductivity_W_per_m_K": 0.51, "conductivity_by_axis_W_per_m_K": {"a": 0.45, "b": 0.45, "c": 0.61}, "isotopically_pure_conductivity_W_per_m_K": 0.51, "conductivity_in_100_nm_grains_W_per_m_K": 0.48, "conductivity_by_axis_within_one_100_nm_grain_W_per_m_K": {"a": 0.42, "b": 0.42, "c": 0.59}, "frequency_below_which_heat_is_carried_in_100_nm_grains_cm-1": {"50%": 35, "90%": 317}, "percent_of_heat_by_the_lowest_three_branches_in_100_nm_grains": 59, "lattice_thermal_diffusivity_mm2_per_s": 0.35, "isochoric_heat_capacity_MJ_per_m3_K": 1.44, "heat_carriers": {"median_free_path_nm": 3.6, "median_speed_km_per_s": 1.8, "median_lifetime_ps": 2.2, "percent_of_heat_capacity_that_carries_half_the_heat": 1.4}, "frequency_below_which_heat_is_carried_cm-1": {"50%": 33, "90%": 316}, "percent_of_heat_by_frequency_cm-1": {"0 to 50": 69, "50 to 100": 9, "100 to 150": 8, "150 to 200": 1, "200 to 250": 1, "250 to 300": 1, "300 to 350": 5, "350 to 400": 6}, "percent_of_heat_by_branch": {"1": 15, "2": 21, "3": 26, "4": 3, "5": 2, "6": 1, "7 to 84": 32}, "modes_that_carry_the_most_heat": [{"branch": 3, "at": "q = (1/5, 0, 0)", "equivalent_wavevectors": 6, "frequency_cm-1": 23, "speed_km_per_s": 3.5, "lifetime_ps": 9.3, "percent_of_heat": 9.5}, {"branch": 2, "at": "q = (1/5, 0, 0)", "equivalent_wavevectors": 6, "frequency_cm-1": 13, "speed_km_per_s": 2.1, "lifetime_ps": 12, "percent_of_heat": 4.4}, {"branch": 3, "at": "q = (1/5, 1/5, 0)", "equivalent_wavevectors": 6, "frequency_cm-1": 39, "speed_km_per_s": 3.2, "lifetime_ps": 4.2, "percent_of_heat": 2.8}, {"branch": 3, "at": "q = (0, 1/5, 1/3)", "equivalent_wavevectors": 6, "frequency_cm-1": 27, "speed_km_per_s": 2.9, "lifetime_ps": 3.8, "percent_of_heat": 2.3}, {"branch": 3, "at": "q = (1/5, 0, 1/3)", "equivalent_wavevectors": 6, "frequency_cm-1": 27, "speed_km_per_s": 2.9, "lifetime_ps": 3.7, "percent_of_heat": 2.2}, {"branch": 2, "at": "q = (1/5, 0, 1/3)", "equivalent_wavevectors": 6, "frequency_cm-1": 19, "speed_km_per_s": 2.0, "lifetime_ps": 6.6, "percent_of_heat": 2.0}, {"branch": 2, "at": "q = (0, 1/5, 1/3)", "equivalent_wavevectors": 6, "frequency_cm-1": 19, "speed_km_per_s": 2.0, "lifetime_ps": 6.6, "percent_of_heat": 1.9}, {"branch": 3, "at": "q = (1/5, 1/5, 1/3)", "equivalent_wavevectors": 12, "frequency_cm-1": 40, "speed_km_per_s": 2.6, "lifetime_ps": 2.4, "percent_of_heat": 1.9}], "heat_capacity_weighted_anharmonic_linewidth_percent_of_frequency": 7.4, "cubic_forces_at_classical_thermal_displacements_percent_of_harmonic": 22, "four_phonon_percent_of_heat_carrying_phonons_scattering": 21, "tunnelling_percent_of_conductivity": 39}, "structure": {"cell": {"a": 12.278, "c": 17.531}, "sites": [["Rb", "18e", 0.3388, 0, 0.25], ["Sc", "12c", 0, 0, 0.1509], ["Cl", "18e", 0.8431, 0, 0.25], ["Cl", "36f", 0.005, 0.1746, 0.4131]], "relaxed_in": "r²SCAN+rVV10", "starting_structure": "a calculated one from the Materials Cloud three-dimensional crystals database, as copied in the data set Massive Atomic Diversity"}, "ground_state": {"method": "r²SCAN+rVV10", "program": "dft", "energy_above_hull_meV_per_atom": 0, "magnetic_order": "none"}, "notes_on_the_results": {"notes": ["The conductivity would be 19% higher without four-phonon scattering, and 1% higher in the relaxation-time approximation.", "Our own correction for the longest sound waves, which phono3py's mesh samples poorly, gives 8% of the conductivity.", "The grains' walls are taken to scatter every phonon. The conductivity in grains includes 0.20 W/(m K) of tunnelling, which was calculated again with the walls' scattering added to the modes' widths. The values by axis within one grain include tunnelling.", "Tunnelling isn't calculated again for the mean values without four-phonon scattering and with one isotope of each element, but is held at 0.20 W/(m K).", "By the fitted force constants, the lowest optical mode at Γ is 33 cm⁻¹, moving the atoms mostly perpendicular to c, with 99% of its kinetic energy on Cl (63% on Cl2 and 36% on Cl1); and the lowest mode of the waves that double the cell, at q = (0, 1/2, 1), is 25 cm⁻¹, moving the atoms mostly along c, with 69% of its kinetic energy on Cl (45% on Cl2 and 24% on Cl1), 20% on Sc and 11% on Rb. Under 40 cm⁻¹ the fit can be off by tens of cm⁻¹, and can hide a weak instability. A mode can be low because its atoms are heavy, so these shares needn't show which atom is held most loosely.", "At 300 K its phonons are strongly damped. Heat then also shifts their frequencies, which is left out, and can change the value by a third or more.", "A separate calculation of its harmonic spectrum, by frozen waves, found no imaginary mode at its own wavevectors."]}, "run_times": {"this_property": ["Drawing of randomly displaced supercells: 3 s on 4 vCPUs (AMD EPYC).", "r²SCAN+rVV10 single point, 54 runs: from 10 s (112 atoms, 1 k-point) to 55 s (140 atoms, 4 k-points) on 16 vCPUs, summing to 18 min.", "r²SCAN DFPT permittivity and Born charges with their ground state (28 atoms, 3×3×3 k-mesh, further k-points of its own for the field's response): 29 s on 16 vCPUs (AMD EPYC).", "phono3py and FourPhonon, phonon Boltzmann transport with three-phonon scattering and randomly sampled four-phonon processes, after a fit of force constants to given forces (28 atoms, 225 three-phonon q-points): 7.0 min on 16 vCPUs (AMD EPYC).", "Together these used 6.9 vCPU-hours."]}}